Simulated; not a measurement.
{"formula": "Pd2Au3Sn2", "space_group": "C2/m", "property": "orbital make-up of the electronic states", "method": {"name": "r²SCAN, with Löwdin's projections of the states", "program": "our DFT code", "known_error": "In our tests on 61 crystals, our DFT code and VASP agreed within 0.05 eV on a centre and 1 point on a share nine times in ten, but another choice of orbitals often changes a share by 10 to 60% of itself, and typically moves a centre by 0.1 eV, or by 0.3 for an early metal's d and 0.7 for a metal's p."}, "notes": ["Our DFT code projects the states on free atoms' orbitals, made orthogonal by Löwdin's method, and our own script averages over energy, so counts and shares are approximate.", "A shell's centre is the mean energy of the middle 80% of its filled states, over all its element's atoms, and its marks are the means around their 10% and 90% points. Its count includes its share of the bonds, so a formally empty shell has one too.", "Energies are from the Fermi level, and states are counted down to −12 eV, or −17 for Sn 5s and Sn 5p. A shell may have gaps between its marks, so its centre is a mean and needn't be a level. Weight in a distant band can pull a mark far out, and the centre too.", "Densities of states are of both spins, and are converged to about 5%, except beside narrow peaks and in dips. Those at the Fermi level are averaged over about 0.1 eV, so beside a steep edge they take in its tail.", "The rest of the states lies in shells that aren't named, such as most elements' outer s, or in no orbital, as between the atoms. Most metals' empty p shells aren't projected on, so their neighbours' counts and shares take in part of that weight.", "These states are calculated without spin–orbit coupling, which would split Au 5d and Sn 5p."], "structure": {"cell": {"a": 9.255, "b": 3.587, "c": 7.725, "beta": 92.83}, "sites": [["Pd", "4i", 0.1446, 0, 0.5808], ["Au", "2a", 0, 0, 0], ["Au", "4i", 0.2902, 0, 0.1396], ["Sn", "4i", 0.427, 0, 0.6877]], "relaxed_in": "r²SCAN", "starting_structure": "a calculated one from the Alexandria database"}, "values": {"filled_shells": {"Pd 4d": {"electrons_per_atom": 9.4, "centre_eV": -3.05, "lower_mark_eV": -5.1, "upper_mark_eV": -1.6}, "Au 5d": {"electrons_per_atom": 9.7, "centre_eV": -4.5, "lower_mark_eV": -6.2, "upper_mark_eV": -2.6}, "Sn 5s": {"electrons_per_atom": 1.5, "centre_eV": -7.43, "lower_mark_eV": -9.9, "upper_mark_eV": -1.1}, "Sn 5p": {"electrons_per_atom": 2.6, "centre_eV": -3.94, "lower_mark_eV": -7.1, "upper_mark_eV": -0.7}}, "states_at_the_fermi_level_per_eV_per_atom": 0.26, "mean_states_per_eV_per_atom_in_ranges_from_the_fermi_level": {"−1.5 to 0 eV": 0.41, "−0.3 to 0 eV": 0.29, "0 to 0.3 eV": 0.24, "0 to 1.5 eV": 0.3}, "shares_at_the_fermi_level_percent": {"Sn 5p": 32, "Pd 4d": 18, "Sn 5s": 12, "Au 5d": 11, "the rest": 27}, "states_at_the_fermi_level_per_eV_per_atom_of_its_element": {"Pd 4d": 0.16, "Au 5d": 0.065, "Sn 5s": 0.11, "Sn 5p": 0.29}}, "ground_state": {"method": "r²SCAN", "program": "our DFT code", "energy_above_hull_meV_per_atom": 64, "magnetic_order": "none"}, "notes_on_the_results": {"notes": ["Within 1.5 eV of the Fermi level the density of states, per eV and atom and averaged over about 0.1 eV, is highest (0.68) at the lower end of that range. Within 1.5 eV of the Fermi level it is lowest (0.24) at +0.15 eV."]}, "run_times": {"this_property": ["Our DFT code, r²SCAN single point with density of states (7 atoms, 605 k-points, 3,600-point k-mesh for the density of states): 40 s on 16 vCPUs (AMD EPYC)."]}}